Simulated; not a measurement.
{"formula": "AgRhS2", "space_group": "R3m", "property": "Bader charges", "method": {"name": "r²SCAN, with Bader's analysis of the density", "program": "our DFT code", "known_error": "In our tests on over 100 crystals, our DFT code's and VASP's mean charges of an element differed by 0.01 e in the median, and by about 0.3 e at most, in perchlorates, where our DFT code's match a calculation with all the electrons."}, "notes": ["Sites are numbered by element in the order of the structure's list, and are given only where an element's atoms differ by 0.05 e or more.", "A Bader charge is not an oxidation state: in a salt it's usually smaller, and in an alloy it also counts how the atoms share the space.", "Our own script averages the atoms' charges, and gives any maximum of the density on a bond between two like atoms of a non-metal or metalloid to those atoms.", "The remaining notes are on the crystal's structure and ground state.", "r²SCAN puts Cu's and Ag's filled d levels too high, so such a compound's gap is typically 0.6 to 1.1 eV too narrow, and can close."], "caution": "The crystal's structure or ground state is in some doubt; see the notes after the results.", "values": {"mean_charges_e": {"Ag": 0.43, "Rh": 0.62, "S": -0.52}, "charges_of_unlike_sites_e": {"S1": -0.6, "S2": -0.44}, "mean_basin_volumes_Å3": {"Ag": 21.2, "Rh": 13.8, "S": 18.9}}, "structure": {"cell": {"a": 3.545, "c": 20.016}, "sites": [["Ag", "3a", 0, 0, 0], ["Rh", "3a", 0, 0, 0.1541], ["S", "3a", 0, 0, 0.4235], ["S", "3a", 0, 0, 0.8793]], "relaxed_in": "r²SCAN", "starting_structure": "a calculated one from the Alexandria database"}, "ground_state": {"method": "r²SCAN", "program": "our DFT code", "energy_above_hull_meV_per_atom": 38, "magnetic_order": "none"}, "notes_on_the_results": {"notes": ["The remaining notes are on the crystal's structure and ground state.", "The crystal lies 38 meV per atom above another structure of this formula, one from OQMD in space group P2_1/m."]}, "run_times": {"this_property": ["Our DFT code, r²SCAN single point with Bader charges (4 atoms, 578 k-points): 10 s on 4 vCPUs (AMD EPYC)."]}}